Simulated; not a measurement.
{"material": "amorphous SiO₂/largely crystalline HfO₂ with an oxide layer of Ca, at 3.6×10¹⁴ cations/cm²", "family": "thinner and thicker dipole layers between amorphous silica and largely crystalline hafnia", "design": {"dopant": "Ca", "codopant": null, "share": 50, "cations": 4}, "added_cations_1e14_per_cm2": {"Ca": 3.63}, "method": "Learned potentials made this structure. NEP89 quenched the two films, and PET-MAD relaxed them, and then, with every mass set to 25 u, melted the middle of the stack at 5000 K, held it at 3200 K for 4.5 ps, cooled it to 1400 K in 9 ps and then to 100 K, and relaxed it. r²SCAN at 500 eV (PAW, Γ point, dipole correction) then relaxed it for up to 12 steps, towards 0.12 eV/Å. Atoms tagged 0 stayed where the potentials put them, and those tagged 2 moved as one body. The undoped stacks' and crystalline oxides' values were calculated beforehand in the DFT code, with the same PAW files. A threshold shift is the vacuum step of a blank, which is the same stack with a layer of HfO₂, less this stack's. The blank's layer has as many cations as this one. What HSE06 adds to the blank is taken from a blank with eight. No cell was tested for whether bonds still join the silica to the hafnia.", "check_against_measurements": "At this dose the method failed its check. With La, Al and Y, mean shifts from the blank were 0.165 V off, where predicting no shift gives 0.166, though the three came out in the measured order. From the stack with no layer, which wasn't the check's zero, they were 0.05 V off. The measured values were interpolated or scaled from other doses, and the other elements and quantities are unchecked at this one. No measured shift was compared for Ca.", "limits": "There is no silicon channel, gate metal or fixed charge, and the layer was put at the interface by hand. The potentials have no explicit long-range electrostatics. PET-MAD's energies favour large dipoles more than r²SCAN's do, so it probably exaggerates differences between layers. The slab's free faces can set its gap. The melt's height is fixed by an assumed volume for each oxide, which the added thickness mostly repeats.", "note": "This is one small glass. Its step scatters from glass to glass by 0.6 to 1.2 V, depending on the layer, so only the mean of many is a prediction. A state's shares are as the DFT code divides it among the atoms, and another division would give other shares.", "zero_of_the_shifts": "The blank only adds HfO₂ to HfO₂, which should shift nothing, yet its vacuum step lies 0.21 ± 0.05 V from that of the stack with no layer, for an unknown cause. So the zero of these shifts is unsure by about that much, and those from the blank were mostly more negative than the measured ones.", "threshold_shift_of_all_cells_V": {"mean": -0.455, "standard_error": 0.08, "cells": 128, "mean_from_the_stack_with_no_layer": -0.241}, "r2SCAN": {"vacuum_step_hafnia_less_silica_eV": -0.852, "slab_gap_eV": 4.27, "highest_filled_state_shares": {"Si": 0.01, "O": 0.93, "Hf": 0.04, "Ca": 0.02}, "lowest_empty_state_shares": {"Si": 0.0, "O": 0.41, "Hf": 0.58, "Ca": 0.0}, "threshold_shift_V": -0.679, "largest_force_left_eV_per_angstrom": 0.08, "dopants": {"Ca": {"effective_coordination_number": 4.07, "oxygen_bond_angstrom": 2.315, "share_of_its_oxygens_on_Si": 0.59, "share_of_its_oxygens_on_Hf": 0.47}}, "Si_O_Si_bridges": 45, "oxygens_on_one_Si": 6, "O_O_bonds": 0}, "structure_from_the_learned_potentials": {"cell_angstrom": [10.5, 10.5, 27.0], "elements": "Si O O Si O O O O O O O O O O Si O O O O Si O Si O Si O O O Si O O Si O Si Si O O O O O Si O O Si Si Si Si Si O O O O O O Si Si O O O Si Si Si Si O O O O O O Si Si O O O O Hf O O Hf Hf O O Hf O O O O O Hf Hf O O Hf Hf O O Hf O O O O O Hf O O O Hf Hf Hf O O Hf O O O Hf O O O O O O O O Hf O Hf Hf Hf Hf O O O O O O O O Hf Hf Hf Hf O O O Ca O Ca Ca Ca O O O", "tags": "10011111001101001000000010101101100110010001010000011001001111001111100122122122222111111222112121112121222112121222112211221121211122121222111111111111", "positions_angstrom": [[5.521, 5.539, 9.762], [6.033, 1.217, 6.132], [3.886, 8.082, 8.448], [2.923, 5.138, 11.69], [1.226, 1.302, 12.208], [9.93, 7.529, 10.826], [10.253, 10.145, 9.804], [6.672, 4.519, 10.28], [4.447, 2.524, 7.858], [1.002, 2.716, 5.095], [2.535, 3.536, 11.893], [8.064, 2.776, 11.746], [8.086, 0.843, 7.818], [1.59, 8.099, 9.638], [3.244, 1.565, 8.388], [6.092, 9.52, 7.664], [1.342, 5.729, 11.473], [9.304, 9.105, 7.867], [6.905, 5.936, 5.86], [1.547, 9.244, 5.699], [5.449, 5.414, 8.111], [9.769, 4.477, 8.328], [0.288, 3.91, 7.228], [2.596, 6.413, 5.822], [6.522, 0.735, 12.64], [10.462, 9.365, 5.42], [7.811, 0.059, 10.134], [6.982, 0.121, 6.834], [3.178, 5.742, 13.138], [4.028, 5.264, 10.478], [2.14, 1.703, 5.71], [9.145, 5.141, 11.336], [5.711, 8.291, 11.249], [4.805, 9.402, 8.635], [7.857, 9.764, 5.766], [8.939, 3.49, 9.295], [4.655, 8.11, 12.385], [8.753, 5.523, 7.638], [1.642, 5.239, 5.224], [2.622, 1.95, 11.57], [5.622, 3.816, 5.959], [9.032, 7.354, 5.803], [8.516, 5.862, 6.074], [7.622, 10.41, 11.735], [4.952, 2.414, 6.308], [0.276, 0.1, 12.769], [9.152, 8.893, 6.231], [4.192, 6.049, 5.802], [2.104, 0.169, 5.158], [2.278, 7.878, 5.117], [9.487, 4.816, 5.212], [2.766, 1.782, 9.942], [0.87, 9.27, 11.966], [5.515, 5.344, 6.475], [2.284, 7.912, 8.199], [5.282, 9.474, 10.179], [2.138, 6.531, 7.377], [2.01, 1.713, 7.346], [8.861, 10.331, 8.899], [0.403, 8.801, 10.468], [10.412, 5.949, 10.724], [8.151, 3.93, 10.703], [3.814, 0.082, 8.226], [1.738, 9.137, 7.302], [0.208, 5.438, 9.239], [9.1, 0.16, 12.47], [6.009, 7.003, 10.28], [3.903, 1.306, 12.326], [5.09, 1.139, 13.448], [0.465, 4.179, 5.637], [3.65, 2.209, 5.36], [7.195, 8.823, 11.924], [7.391, 10.047, 21.838], [2.143, 3.036, 21.856], [7.742, 8.312, 17.739], [2.143, 10.04, 21.844], [4.586, 6.533, 21.905], [2.428, 8.264, 17.726], [6.016, 3.036, 20.364], [9.83, 3.04, 21.902], [7.39, 3.043, 21.832], [0.77, 10.041, 20.372], [9.832, 6.543, 21.896], [1.093, 6.494, 18.145], [8.91, 1.239, 16.052], [6.28, 9.94, 18.201], [3.572, 2.742, 17.404], [5.221, 3.189, 16.287], [7.764, 4.798, 17.769], [2.143, 6.543, 21.854], [4.587, 3.031, 21.9], [0.772, 3.042, 20.381], [2.44, 4.755, 17.703], [8.783, 2.972, 17.935], [10.156, 4.791, 20.086], [5.14, 9.854, 16.367], [2.179, 8.288, 19.892], [1.037, 10.008, 18.234], [3.524, 10.15, 17.54], [5.39, 2.517, 14.277], [7.427, 8.29, 19.887], [10.304, 6.543, 16.397], [10.154, 8.292, 20.08], [8.833, 6.621, 17.952], [2.182, 4.793, 19.899], [8.685, 8.291, 21.469], [3.435, 1.283, 21.477], [7.64, 1.261, 17.736], [3.594, 6.539, 18.074], [7.429, 4.798, 19.883], [2.272, 1.282, 17.838], [4.586, 10.033, 21.902], [8.842, 10.046, 17.935], [9.832, 10.041, 21.895], [8.682, 1.291, 21.466], [7.426, 1.292, 19.88], [1.109, 3.084, 18.245], [6.306, 6.532, 18.256], [10.155, 1.294, 20.082], [4.899, 1.284, 20.081], [6.094, 1.226, 16.398], [3.918, 4.862, 16.202], [4.904, 4.787, 20.09], [3.435, 8.283, 21.478], [6.257, 3.124, 18.148], [5.056, 6.499, 16.678], [8.682, 4.791, 21.469], [10.3, 10.068, 16.421], [6.017, 10.037, 20.37], [1.164, 4.74, 16.174], [6.35, 8.2, 16.218], [10.483, 6.593, 14.38], [2.179, 1.296, 19.892], [4.903, 8.285, 20.087], [6.42, 4.872, 16.197], [7.392, 6.542, 21.848], [9.14, 4.822, 16.281], [0.773, 6.542, 20.378], [6.022, 6.537, 20.375], [3.438, 4.784, 21.482], [10.231, 3.02, 16.378], [9.056, 8.354, 16.003], [1.099, 8.34, 16.281], [3.832, 8.073, 16.031], [1.012, 4.703, 13.826], [0.214, 10.099, 14.287], [9.189, 8.138, 13.69], [3.057, 7.927, 13.77], [8.169, 2.279, 13.836], [10.138, 3.069, 14.423], [1.029, 1.291, 16.317], [4.679, 10.438, 14.467]]}, "structure_after_r2SCAN": {"cell_angstrom": [10.5, 10.5, 27.0], "elements": "Si O O Si O O O O O O O O O O Si O O O O Si O Si O Si O O O Si O O Si O Si Si O O O O O Si O O Si Si Si Si Si O O O O O O Si Si O O O Si Si Si Si O O O O O O Si Si O O O O Hf O O Hf Hf O O Hf O O O O O Hf Hf O O Hf Hf O O Hf O O O O O Hf O O O Hf Hf Hf O O Hf O O O Hf O O O O O O O O Hf O Hf Hf Hf Hf O O O O O O O O Hf Hf Hf Hf O O O Ca O Ca Ca Ca O O O", "tags": "10011111001101001000000010101101100110010001010000011001001111001111100122122122222111111222112121112121222112121222112211221121211122121222111111111111", "positions_angstrom": [[5.578, 5.529, 9.747], [6.033, 1.217, 6.132], [3.886, 8.082, 8.448], [2.988, 5.137, 11.618], [1.242, 1.318, 12.105], [9.938, 7.555, 10.829], [10.281, 10.171, 9.753], [6.753, 4.534, 10.258], [4.447, 2.524, 7.858], [1.002, 2.716, 5.095], [2.537, 3.546, 11.813], [8.128, 2.769, 11.729], [8.086, 0.843, 7.818], [1.57, 8.052, 9.611], [3.244, 1.565, 8.388], [6.092, 9.52, 7.664], [1.432, 5.771, 11.354], [9.304, 9.105, 7.867], [6.905, 5.936, 5.86], [1.547, 9.244, 5.699], [5.449, 5.414, 8.111], [9.769, 4.477, 8.328], [0.288, 3.91, 7.228], [2.596, 6.413, 5.822], [6.573, 0.7, 12.496], [10.462, 9.365, 5.42], [7.822, -0.047, 10.091], [6.982, 0.121, 6.834], [3.234, 5.687, 13.075], [4.095, 5.219, 10.424], [2.14, 1.703, 5.71], [9.233, 5.132, 11.336], [5.687, 8.259, 11.242], [4.805, 9.402, 8.635], [7.857, 9.764, 5.766], [8.988, 3.471, 9.3], [4.613, 8.068, 12.352], [8.753, 5.523, 7.638], [1.642, 5.239, 5.224], [2.63, 1.964, 11.5], [5.622, 3.816, 5.959], [9.032, 7.354, 5.803], [8.516, 5.862, 6.074], [7.656, 10.31, 11.683], [4.952, 2.414, 6.308], [0.341, 0.084, 12.649], [9.152, 8.893, 6.231], [4.192, 6.049, 5.802], [2.104, 0.169, 5.158], [2.278, 7.878, 5.117], [9.487, 4.816, 5.212], [2.727, 1.81, 9.89], [0.988, 9.298, 11.833], [5.515, 5.344, 6.475], [2.284, 7.912, 8.199], [5.279, 9.461, 10.179], [2.138, 6.531, 7.377], [2.01, 1.713, 7.346], [8.876, 10.332, 8.872], [0.414, 8.814, 10.405], [10.463, 5.978, 10.692], [8.215, 3.932, 10.703], [3.814, 0.082, 8.226], [1.738, 9.137, 7.302], [0.193, 5.486, 9.195], [9.151, 0.058, 12.39], [6.034, 6.998, 10.256], [3.942, 1.319, 12.175], [5.147, 1.128, 13.259], [0.465, 4.179, 5.637], [3.65, 2.209, 5.36], [7.191, 8.75, 11.913], [7.745, 9.909, 21.498], [2.497, 2.898, 21.515], [8.049, 8.182, 17.416], [2.497, 9.903, 21.503], [4.94, 6.395, 21.564], [2.779, 8.14, 17.4], [6.369, 2.898, 20.023], [10.184, 2.902, 21.561], [7.744, 2.906, 21.491], [1.124, 9.904, 20.031], [10.186, 6.406, 21.555], [1.432, 6.376, 17.808], [9.25, 1.083, 15.814], [6.599, 9.832, 17.849], [3.888, 2.634, 17.114], [5.511, 3.089, 16.005], [8.087, 4.677, 17.432], [2.496, 6.406, 21.513], [4.94, 2.893, 21.559], [1.126, 2.905, 20.04], [2.76, 4.63, 17.362], [9.103, 2.855, 17.622], [10.509, 4.653, 19.746], [5.448, 9.744, 16.034], [2.533, 8.151, 19.551], [1.386, 9.867, 17.905], [3.87, 10.036, 17.244], [5.492, 2.518, 14.022], [7.781, 8.153, 19.546], [10.613, 6.428, 16.117], [10.508, 8.155, 19.74], [9.158, 6.489, 17.65], [2.536, 4.656, 19.558], [9.039, 8.154, 21.128], [3.789, 1.146, 21.136], [7.952, 1.127, 17.421], [3.934, 6.415, 17.738], [7.783, 4.661, 19.542], [2.617, 1.152, 17.509], [4.94, 9.896, 21.562], [9.158, 9.905, 17.682], [10.186, 9.904, 21.554], [9.036, 1.153, 21.125], [7.78, 1.154, 19.54], [1.436, 2.952, 17.909], [6.635, 6.409, 17.897], [10.508, 1.157, 19.741], [5.253, 1.147, 19.74], [6.487, 1.116, 15.982], [4.238, 4.747, 15.897], [5.258, 4.65, 19.748], [3.788, 8.145, 21.137], [6.588, 2.971, 17.822], [5.375, 6.384, 16.323], [9.036, 4.653, 21.128], [10.61, 9.941, 16.186], [6.37, 9.899, 20.029], [1.472, 4.611, 15.841], [6.682, 8.097, 15.848], [10.719, 6.548, 14.092], [2.533, 1.158, 19.552], [5.256, 8.147, 19.746], [6.751, 4.73, 15.854], [7.746, 6.405, 21.507], [9.469, 4.703, 15.963], [1.127, 6.404, 20.036], [6.375, 6.4, 20.034], [3.792, 4.647, 21.142], [10.547, 2.864, 16.11], [9.383, 8.225, 15.766], [1.47, 8.207, 15.921], [4.157, 7.978, 15.742], [1.053, 4.573, 13.558], [0.372, 9.983, 14.114], [9.297, 8.026, 13.493], [2.911, 7.837, 13.709], [8.259, 2.168, 13.783], [10.317, 2.873, 14.168], [1.366, 1.157, 15.998], [4.735, 10.451, 14.283]]}, "run_times": ["melt and quench of 2 cells with the learned potential PET-MAD, 64 runs (152 atoms): 1,801 to 5,402 s each on 4 vCPUs (AMD EPYC, Intel Xeon).", "r²SCAN relaxation, 128 runs (152 atoms): 85 to 883 s each on 16 vCPUs (AMD EPYC, Intel Xeon).", "HSE06 single point, 4 runs (152 atoms): 352 to 643 s each on 16 vCPUs (AMD EPYC, Intel Xeon)."]}